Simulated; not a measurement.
{"step": "Ga–H + H on an anion → bare Ga + H₂, in a cell of charge +1", "site": "a dangling bond on Ga, backed by three N", "place": "0.6 Å into the Al₀.₂₅Ga₀.₇₅N from interface 1, the metal face, (0001), of Al₀.₂₅Ga₀.₇₅N under SiO₂", "stack": "SiO₂ on the polar faces of Al₀.₂₅Ga₀.₇₅N", "series": ["the step X–H + H on an anion → bare X + H₂, in a cell of charge +1 (X is the site's own atom), at the dangling bonds in a stack of SiO₂ on the polar faces of Al₀.₂₅Ga₀.₇₅N"], "model": "The clean cell has 266 atoms and is 11.5 × 11.5 Å in the plane. It repeats 12 Å of Al₀.₂₅Ga₀.₇₅N and 13 Å of amorphous SiO₂, with no vacuum. In the plane the Al₀.₂₅Ga₀.₇₅N has r²SCAN's lattice constant of GaN (a = 3.184 Å). About a quarter of each plane's cations are Al, at random, but its band edges are an ordered alloy's. The film is one small, fully bonded network of about 2.3 g/cm³, which stands in for the glass. Interface 1 has nine Ga–O and three Al–O bonds to the film. Interface 2 has seven N–Si and four N–Ga bonds to the film, with four Ga atoms in the film beside it. Both faces' bonding was chosen by counting electrons, to fill every bond and to offset the crystal's polarisation. The cell has one threefold Al atom and three threefold O atoms. The cell began with the bonds of a model of SiO₂ on the polar faces of GaN. That is one of 48 networks that were annealed by switching bonds under a model of springs, with six H atoms on chosen sorts of site. The learned potential PET-MAD relaxed the lowest, and r²SCAN chose among eight for a low energy, a clean gap, a small field in the channel and a usual density. The cell was aged until 47 anneals and pushes with PET-MAD proposed nothing that r²SCAN put 0.01 eV lower. r²SCAN then relaxed its atoms and its period. A real interface has many local structures, and this is only one.", "method": "Plane-wave PAW DFT in our DFT code, with waves that fade out about a cutoff of 510 eV and end at 561, the one k-point (¼, ¼, ¼) and 0.01 eV of Gaussian smearing. A model of springs sketched routes for this step, with its possible partners and the sides from which they meet. A learned potential followed those, and proposed 4 routes. The meta-GGA r²SCAN took a single point at each one's top, and relaxed the ends of the lowest 3, with all atoms free in a fixed lattice. It ran a climbing-image nudged elastic band of five inner images on 3 of them, and the one with about the lowest top is given, with a preference for the named bonds and for low ends. The screened hybrid HSE06 then relaxed that route's ends and band again. The values in the double range-separated hybrid HISS are single points on HSE06's structures. A charge's periodic images are removed by this study's own solution of Komsa and Pasquarello's model for layered dielectrics. A band edge is the bulk's in the same functional, lined up by the potential in its layer. Every functional's start, top and end were solved with a search for lower electronic states. This is one step at one site of one model, and another mechanism can be lower. The energies have no vibrations, tunnelling or temperature.", "known_errors": "Against 10 measured activation energies of H₂'s reaction with dangling bonds and of the H's loss, with zero-point terms, HSE06 was 0.35 eV off on average (16% of their size). That missed our marks, but beat predicting no change between like cases. The others' mean misses were: HISS 0.36 eV (17%), r²SCAN 0.39 eV (18%). At the Si and Ge of a channel, its barriers counted from H₂ in the gas were on average 0.33 eV too low (21%), and its energies to free an H atom 0.48 eV too high (18%). Some of the measured barriers count from H₂ dissolved in the oxide, which could move that first error by 0.1 eV (6%) either way. Those are all in Si, SiGe, SiC or SiO₂, and no other material's, passivant's or step's energy was checked. This stack's HSE06 barrier for holes from Al₀.₂₅Ga₀.₇₅N into amorphous SiO₂, at its (0001) face, is 2.27 eV (70%) under one laboratory's measurement. In 162 cases drawn at random, a wider search from another seed found a top over 0.1 eV lower in r²SCAN for 11, by up to 1.05 eV (65% of its barrier). In 124 cases, VASP's r²SCAN barrier on the same structures differed by 0.01 eV on average (0.9%). A site alone was relaxed once from the clean stack's structure, with no search for lower forms. ", "notes": ["In r²SCAN another route's start, with the reactants placed otherwise, lies 0.08 eV under this one's, so the barrier from there is that much higher.", "The two paths differ in whether Ga142–O154 changes, so some of the functionals' spread may come from that."], "conventions": "The reaction energy is the end's less the start's. Each is this route's own local minimum, with the reactants or the products side by side, and their lowest form can lie well under it. Atoms keep their numbers in the clean stack, but for added ones and the site's own H, which follow those, and z runs across the layers. Each near atom is given in one periodic image, so a bond may cross the cell's edge. An IAO charge is an atom's charge in our DFT code's intrinsic atomic orbitals. This thin cell's gap is wider than the bulk's, so it can hold a carrier on atoms that it would leave in a thick layer.", "bonds_in_HSE06": {"broken": ["Ga138–H267", "O259–H268"], "formed": ["Ga142–O154", "H267–H268"]}, "barrier_eV": {"HSE06": 0.33, "HISS": 0.45, "r²SCAN": 0.23}, "reverse_barrier_eV": {"HSE06": 0.23, "HISS": 0.24, "r²SCAN": 0.21}, "reaction_energy_eV": {"HSE06": 0.11, "HISS": 0.21, "r²SCAN": 0.02}, "eV over the neutral dangling bond alone, H₂ in the gas and a hole at the valence edge of Al₀.₂₅Ga₀.₇₅N": {"start": {"HSE06": -3.08, "HISS": -3.75, "r²SCAN": -2.36}, "top": {"HSE06": -2.74, "HISS": -3.3, "r²SCAN": -2.13}, "end": {"HSE06": -2.97, "HISS": -3.54, "r²SCAN": -2.34}}, "agreement_of_the_functionals": {"spread_of_the_barrier": "0.22 eV, or 67% of HSE06's barrier", "all_give_the_reaction_energy_one_sign": true}, "paths": {"HSE06": {"distance_along_it_angstrom": [0.0, 0.66, 1.43, 1.7, 2.27, 3.25, 3.78], "uncorrected_energy_eV": [0.0, 0.02, 0.02, 0.03, 0.36, 0.17, 0.15], "lengths_angstrom": {"Ga138–H267": [1.54, 1.55, 1.56, 1.56, 1.71, 2.0, 2.03], "Ga142–O154": [2.62, 2.7, 2.63, 2.56, 2.46, 2.23, 2.17], "O259–H268": [0.97, 0.98, 1.0, 1.01, 1.42, 2.26, 2.53], "H267–H268": [2.27, 1.74, 1.38, 1.35, 0.87, 0.77, 0.77]}}, "r²SCAN": {"distance_along_it_angstrom": [0.0, 0.82, 1.41, 2.03, 2.65, 2.99, 3.56], "uncorrected_energy_eV": [0.0, 0.05, 0.04, 0.27, 0.13, 0.1, 0.07], "lengths_angstrom": {"Ga138–H267": [1.53, 1.55, 1.56, 1.7, 1.91, 1.98, 2.02], "O259–H268": [0.98, 0.99, 1.01, 1.41, 2.02, 2.2, 2.54], "H267–H268": [2.27, 1.62, 1.35, 0.87, 0.77, 0.76, 0.77]}}}, "hydrogen's_vibrations_in_r²SCAN": {"moving_atoms_with_all_others_held": ["H267", "H268"], "harmonic_modes_per_cm": {"start": [455, 575, 647, 1176, 2115, 3404], "top": [218, 349, 925, 1065, 1501, 2539], "end": [284, 312, 404, 857, 912, 4017]}, "note": "The top's unstable mode needs atoms that are held here, so it isn't among these, and the top's zero-point term keeps a mode too many.", "zero_point_energy_to_add_eV": {"barrier": {"H": -0.11, "D": -0.078}, "reverse_barrier": {"H": -0.012, "D": -0.008}, "reaction_energy": {"H": -0.098, "D": -0.07}}}, "rates": {"about": "Estimates as (kT/h) exp(−barrier/kT), with any zero-point term above, and with no entropy or tunnelling. They are for atoms that already lie as at that end, so the supply of a reactant isn't in them. A barrier under 0.15 eV has none, nor has a path with no top between its ends, or an end that is held or that lies over a dip. The isotope ratio is from the harmonic partition functions of the modes above. An error of 0.1 eV is a factor of 18 at 125 °C, and of 6 at 400 °C.", "forward at 125 °C": {"log10_per_second": {"HSE06": 10.1, "HISS": 8.6}, "spread_in_decades": 1.5, "rate_over_that_with_D_for_every_moving_H": 2.3}, "forward at 400 °C": {"log10_per_second": {"HSE06": 11.5, "HISS": 10.6}, "spread_in_decades": 0.9, "rate_over_that_with_D_for_every_moving_H": 1.5}, "reverse at 125 °C": {"log10_per_second": {"HSE06": 10.2, "HISS": 10.0, "r²SCAN": 10.4}, "spread_in_decades": 0.4, "rate_over_that_with_D_for_every_moving_H": 1.3}, "reverse at 400 °C": {"log10_per_second": {"HSE06": 11.5, "HISS": 11.4, "r²SCAN": 11.7}, "spread_in_decades": 0.3, "rate_over_that_with_D_for_every_moving_H": 1.3}}, "electrons_in_HSE06": {"gap of Al₀.₂₅Ga₀.₇₅N, eV": 3.72, "start": {"iao_charges": {"H267": -0.15, "H268": 0.45, "Ga138": 0.68, "O259": -0.76}}, "top": {"iao_charges": {"H267": -0.12, "H268": 0.25, "Ga138": 0.86, "O259": -0.85}}, "end": {"iao_charges": {"H267": 0.06, "H268": 0.1, "Ga138": 0.9, "O259": -0.93}}}, "ends_in_HSE06": {"start": [{"atom": "H267", "bonds_angstrom": {"Ga138": 1.538}}, {"atom": "H268", "bonds_angstrom": {"O259": 0.973}}, {"atom": "Ga138", "bonds_angstrom": {"H267": 1.538, "N122": 1.958, "N124": 1.969, "N125": 1.993}, "bond_angles_degrees": [105.5, 107.1, 109.9, 111.3, 111.3, 111.6]}, {"atom": "O259", "bonds_angstrom": {"H268": 0.973, "Si198": 1.749, "Si197": 1.809}, "bond_angles_degrees": [111.9, 113.1, 133.7]}], "end": [{"atom": "H267", "bonds_angstrom": {"H268": 0.768}}, {"atom": "H268", "bonds_angstrom": {"H267": 0.768}}, {"atom": "Ga138", "bonds_angstrom": {"N124": 1.882, "N122": 1.886, "N125": 1.897}, "bond_angles_degrees": [113.3, 115.1, 121.2]}, {"atom": "O259", "bonds_angstrom": {"Si198": 1.624, "Si197": 1.636}, "bond_angles_degrees": [142.6]}]}, "near_atoms_in_HSE06_angstrom": {"start": {"H268": [-0.75, 0.98, 0.9], "H267": [-0.09, -0.67, -0.52], "O259": [-0.01, 0.75, 1.49], "Si198": [-0.15, -0.84, 2.2], "Ga138": [-0.14, -0.57, -2.05], "O266": [0.97, -1.69, 1.5], "Si197": [1.36, 1.93, 1.32], "O229": [2.06, 1.6, -0.05], "O226": [-1.66, -1.34, 2.06], "N125": [0.31, 1.28, -2.66], "O152": [-2.86, 0.72, -0.39], "O151": [2.33, -2.35, -0.6], "O219": [0.41, 3.21, 1.2], "Si191": [2.46, -2.15, 0.99], "N122": [-1.9, -1.13, -2.71], "N124": [1.2, -1.74, -2.89], "O227": [0.24, -0.5, 3.68], "Ga148": [-3.15, 0.23, -2.15], "Ga140": [2.95, -1.37, -2.1], "O250": [2.19, 1.92, 2.7], "Ga137": [0.85, -3.5, -2.35], "Al136": [-2.36, -2.9, -2.16], "Ga110": [0.39, 1.23, -4.67], "Ga107": [-1.86, -1.05, -4.66], "O154": [0.02, 5.16, -0.5], "Al109": [1.23, -1.77, -4.75], "N93": [-0.08, -0.53, -5.29], "Ga142": [-1.81, 5.59, -2.32]}, "top, those over 0.1 Å from the start": {"H268": [0.0, 0.0, 0.0], "O259": [0.15, 0.59, 1.28], "Ga138": [-0.13, -0.51, -2.27], "O266": [0.85, -1.86, 1.52], "Si197": [1.29, 1.84, 1.27], "O151": [2.19, -2.42, -0.63], "O219": [0.35, 3.14, 1.08], "Si191": [2.35, -2.24, 1.0], "Ga137": [0.91, -3.46, -2.21], "Ga142": [-1.75, 5.61, -2.23]}, "end, those over 0.1 Å from the start": {"H268": [-0.74, -0.4, -0.46], "H267": [-0.07, -0.76, -0.38], "O259": [0.08, 0.81, 1.61], "Si198": [-0.18, -0.68, 2.21], "Ga138": [-0.14, -0.53, -2.4], "O266": [0.86, -1.64, 1.41], "Si197": [1.25, 1.91, 1.31], "O226": [-1.69, -1.23, 2.05], "O151": [2.18, -2.4, -0.65], "O219": [0.44, 3.26, 0.94], "Si191": [2.34, -2.14, 0.97], "O227": [0.16, -0.68, 3.75], "O250": [2.17, 2.12, 2.66], "Ga137": [0.92, -3.48, -2.2], "O154": [-0.19, 5.29, -0.57], "Ga142": [-1.7, 5.6, -2.1]}}, "other_routes_in_r²SCAN": ["Its top lies 0.04 eV over the given one's.", "Its top lies 0.10 eV over the given one's."], "run_times": ["r²SCAN relaxation in our DFT code (266 atoms): 43 s on 16 vCPUs (AMD EPYC).", "r²SCAN single point with a search for lower states in our DFT code, 5 runs (265 to 267 atoms): 146 to 348 s each on 16 vCPUs (AMD EPYC, Intel Xeon).", "sketches of the reaction's routes from a model of springs: 6 s on 2 vCPUs (AMD EPYC).", "searches for saddles and their ends with a learned potential, and not DFT (267 atoms): 65 s on one shared H100.", "r²SCAN single point in our DFT code, 4 runs (267 atoms): 44 to 67 s each on 16 vCPUs (AMD EPYC, Intel Xeon).", "r²SCAN relaxation of a reaction's end in our DFT code, 7 runs (265 to 267 atoms): 97 to 355 s each on 16 vCPUs (AMD EPYC, Intel Xeon).", "r²SCAN elastic band in our DFT code, 3 runs (267 atoms): 831 to 1,031 s each on 16 vCPUs (AMD EPYC, Intel Xeon).", "HSE06 relaxation in our DFT code (266 atoms): 25 s on one H100.", "HSE06 single point with a search for lower states in our DFT code (266 atoms): 35 s on one H200.", "HSE06 relaxation of a reaction's end in our DFT code, 2 runs (267 atoms): 622 to 1,156 s each on 16 vCPUs (Intel Xeon).", "HSE06 elastic band in our DFT code (267 atoms): 3,353 s on 32 vCPUs (AMD EPYC).", "HSE06 single point with a search for lower states in our DFT code, 3 runs (267 atoms): 723 to 1,163 s each on 32 vCPUs (AMD EPYC, Intel Xeon).", "HSE06 relaxation of a reaction's end in our DFT code (265 atoms): 24 s on one H100.", "HSE06 single point with a search for lower states in our DFT code (265 atoms): 37 s on one H100.", "HISS single point with a search for lower states in our DFT code, 3 runs (267 atoms): 891 to 2,137 s each on 32 vCPUs (AMD EPYC, Intel Xeon).", "HISS single point with a search for lower states in our DFT code, 2 runs (265 to 266 atoms): 52 to 73 s each on one H100.", "r²SCAN displacements of hydrogen in our DFT code, 3 runs (267 atoms): 498 to 1,066 s each on 16 vCPUs (Intel Xeon)."]}